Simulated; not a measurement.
{"material": "amorphous Ti₅₆Ta₂₅Bi₁₉ oxide", "nominal_atomic_percent": {"Bi": 6.27, "O": 67.0, "Ta": 8.25, "Ti": 18.48}, "how_its_cells_were_made": "The learned potential PET-MAD-S 1.6 cooled 6 melts of about 97 atoms (starting temperature 3700 to 4500 K) at 81 to 99 K/ps, with its pressure corrected to DFT's, to 45% of their starting temperature, and then to 300 K in a few ps. VASP, in r²SCAN+rVV10 without spin, then relaxed each glass's atoms and volume at 0 K. Springs kept the hot anions from pairing. So fast a quench leaves more disorder than a real glass has, and the composition may really crystallise or unmix.", "cell": "Number 2 of 5. One cell's values scatter about the glass's.", "atoms_in_the_cell": {"Bi": 6, "O": 65, "Ta": 8, "Ti": 18}, "structure": {"method": "A learned potential's quench, last relaxed in r²SCAN+rVV10 by our DFT code.", "cubic_cell_side_angstrom": 10.826, "positions_angstrom": {"Bi": [[1.56, 4.9, 1.48], [5.53, 9.89, 10.69], [10.78, 7.72, 6.76], [5.43, 7.45, 6.94], [3.43, 4.6, 7.85], [7.4, 4.6, 7.5]], "O": [[1.59, 3.24, 9.02], [3.73, 5.49, 3.16], [9.22, 10.61, 3.73], [8.68, 1.45, 1.61], [0.38, 1.15, 2.39], [5.65, 3.32, 3.71], [10.46, 0.19, 10.45], [9.94, 2.84, 4.82], [5.03, 4.58, 0.83], [0.12, 1.7, 7.73], [2.18, 10.53, 3.28], [7.7, 6.02, 0.84], [4.42, 0.91, 4.4], [5.25, 1.19, 7.04], [6.32, 4.86, 9.62], [10.58, 3.84, 2.15], [2.54, 10.42, 6.13], [7.08, 9.99, 1.33], [4.45, 6.91, 5.07], [0.26, 9.12, 2.61], [1.14, 6.95, 2.1], [8.23, 10.38, 9.04], [3.95, 8.86, 3.21], [9.46, 8.34, 5.24], [3.01, 2.8, 2.54], [5.73, 10.13, 8.46], [5.3, 5.31, 7.18], [1.95, 7.76, 4.39], [2.39, 5.96, 6.54], [10.26, 5.86, 0.56], [6.27, 1.06, 10.12], [1.69, 6.14, 10.36], [10.55, 5.27, 8.6], [7.56, 3.4, 0.58], [8.19, 3.85, 2.96], [1.18, 4.97, 4.13], [3.5, 9.02, 8.67], [9.95, 8.32, 0.09], [10.78, 9.81, 7.7], [4.76, 9.53, 6.03], [8.12, 0.89, 6.78], [9.89, 3.21, 10.48], [9.51, 7.72, 8.51], [6.9, 2.71, 8.64], [1.39, 2.23, 0.52], [2.6, 0.71, 8.39], [6.51, 7.97, 10.02], [6.76, 6.27, 3.57], [9.37, 5.56, 5.33], [9.48, 6.02, 2.92], [4.21, 6.56, 9.71], [6.8, 3.22, 6.0], [1.13, 7.96, 8.96], [6.91, 0.94, 3.62], [9.29, 3.32, 7.43], [6.42, 8.79, 4.01], [4.1, 2.84, 9.73], [7.29, 6.97, 6.13], [5.57, 2.25, 1.45], [3.24, 0.66, 0.48], [3.77, 3.35, 6.04], [2.67, 8.61, 0.77], [0.22, 0.56, 5.49], [5.17, 7.22, 1.52], [8.6, 8.26, 2.8]], "Ta": [[8.85, 4.58, 1.31], [10.11, 7.6, 1.83], [5.97, 6.4, 10.81], [5.94, 3.02, 10.41], [2.76, 7.76, 9.94], [8.33, 6.95, 4.54], [5.22, 2.42, 5.45], [7.5, 10.01, 3.1]], "Ti": [[10.25, 1.59, 0.73], [7.18, 2.32, 2.42], [9.71, 9.61, 9.36], [10.26, 4.41, 4.04], [2.3, 1.26, 1.9], [2.16, 8.56, 2.64], [3.71, 10.15, 4.62], [10.71, 6.7, 9.7], [6.88, 0.84, 8.2], [9.58, 1.86, 6.34], [2.59, 1.85, 9.88], [10.61, 3.43, 8.79], [4.11, 10.43, 7.54], [0.12, 10.75, 3.72], [1.11, 0.27, 7.13], [4.5, 3.89, 2.45], [5.28, 7.24, 3.37], [2.65, 6.13, 4.76]]}}, "density": {"method": "The volume that VASP's r²SCAN+rVV10 gave after the learned potential's quench.", "known_error": "It was 4% from the measured density (root mean square) in 45 oxide glasses and dense films.", "g_per_cm3": 6.02}, "thermal_conductivity": {"method": "Calculated by the harmonic theory of Allen and Feldman, in r²SCAN+rVV10 without spin, by our plane-wave PAW DFT code. That relaxed the cell's atoms again at its volume, to 0.003 eV/Å, and found its force constants by perturbation theory, at 500 eV and Γ. They were interpolated to 4×4×4 wavevectors, with the long-ranged forces of the Born charges. A mode's diffusivity sums its couplings to the others by the heat flux, and we gave that sum's delta function a Gaussian's standard deviation of 1.2 meV, which is four spacings of the lower half of the modes. The modes have Bose–Einstein statistics, and the structure is frozen at every temperature. Anharmonicity, the long free paths of sound waves, any electrons' heat and a film's interfaces are left out.", "known_error": "It usually reads low, and it failed its check on films. For about 55 bulk oxide glasses at room temperature, it gave a median 0.8 of the measured value, and 0.65 to 1.1 for eight in ten. About a quarter of those were measured as diffusivities, which we multiplied by our own heat capacities. For 19 oxide and nitride films the median was 0.8 too, but that range was 0.5 to 1.6, and it predicted the changes between one laboratory's films no better than assuming none. In–Zn and In–Ga–Zn oxides read 0.45 to 0.75, and no oxide of Hf or Zr could be checked. Other temperatures are nearly unchecked, and the cold values can be much lower still, as Si₃N₄'s was at 100 K.", "at_300_k_w_per_m_k": 0.795, "along_x_y_and_z_at_300_k_w_per_m_k": [0.83, 0.773, 0.782], "by_temperature_w_per_m_k": {"100 K": 0.366, "150 K": 0.524, "200 K": 0.643, "250 K": 0.731, "300 K": 0.795, "400 K": 0.878, "500 K": 0.925, "600 K": 0.954}}, "dielectric_response": {"method": "Perturbation theory in r²SCAN+rVV10 by our DFT code, on a shifted 2×2×2 mesh, with the ions' part from the harmonic modes at Γ. One soft mode can dominate that part in a cell.", "known_error": "These weren't themselves checked against measurements. In 356 oxide cells both constants were a median 2% above those of a method in VASP, whose static constant erred by about 25% against measured oxides. That one was 1.6 to 1.8 times too high for five of nine films with much La or Zr, and only 0.4 to 0.6 of the four highest measured constants, those of Nb₂O₅, SrTa₂O₆, LaLuO₃ and a bismuth borate.", "electronic_dielectric_constant": 5.08, "static_dielectric_constant": 29.2, "mean_born_charges_e": {"Bi": 4.48, "O": -2.59, "Ta": 6.21, "Ti": 5.09}}, "notes_on_the_results": {"remarks": ["One melt gave no relaxation. The relaxation stalled."]}, "run_times": ["r²SCAN+rVV10 relaxation, perturbation theory with a field and Allen–Feldman sums in our DFT code (97 atoms): 645 s on 16 vCPUs (AMD EPYC)."]}